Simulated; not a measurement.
{"formula": "BaPdRhO6", "space_group": "P312", "property": "lattice thermal conductivity", "of": {"temperature_K": 600}, "method": {"name": "the phonons' Boltzmann equation with three-phonon, four-phonon and isotope scattering but none by spins, and wave-like tunnelling between branches, on forces from r²SCAN", "program": "The DFT code, phono3py 4.13 and FourPhonon 1.3, with our own scripts for the force constants", "known_error": "In our test of r²SCAN near 300 K on 44 crystals that are bonded in three dimensions, it lay typically 13% above single crystals' measured values and 50% above polycrystals', and one in ten was off by a factor of 2. None of those was a metal or a magnet, or held hydrogen."}, "notes": ["The crystal is taken as perfectly ordered, and any mixing of its elements on one kind of site, as in a solid solution, would usually lower the conductivity, and greatly if their masses differ widely.", "The conductivity is a mean over directions, for the perfect lattice as it is at 0 K, whether or not that survives to this temperature.", "The force constants were fitted to the forces in 76 randomly displaced supercells, without the long-range forces of Born charges, for which the crystal's gap in r²SCAN is too narrow.", "The forces are those of the antiferromagnetic state that was calculated, at 0 K. Heat that the spins carry is left out, and so is their scattering of phonons. That scattering would lower the lattice's part, above all where the spins are disordered. In our test at 300 K, MnF₂, MnO and MnTe, and NiO and Fe₂O₃ with a U, came out at 0.7 to 1.4 times their measured conductivities, but Cr₂O₃ at 3.4 times.", "The strongest bonds set the cubic forces' share, which says little of a loosely held atom.", "The carriers' medians are weighted by the heat that each mode carries, and that of the free path needn't be the product of the other two. These medians follow whichever modes still carry the heat, so more scattering can raise them.", "The carriers' speed along a direction is only its part that way, and the figures that name no direction are of the mean.", "Branches are counted from the lowest at each wavevector.", "The phonons' mesh has 1,089 wavevectors, and a listed mode's share of the heat is that of all its equivalent wavevectors together. The modes nearest Γ also stand for the longer waves that the mesh misses, so their shares, and those of the lowest frequencies, depend on the mesh.", "Tunnelling between branches is in the conductivity, and is left out of the shares of the heat and of the medians.", "The heat capacity and the diffusivity too are the vibrations' alone.", "Wavevectors q are in the reciprocal axes of the conventional cell.", "The remaining notes are on the crystal's structure and ground state.", "r²SCAN can choose the wrong magnetic order, or give one to a crystal that really has none."], "caution": "Some of these results are doubtful; see the notes after them.", "values": {"conductivity_W_per_m_K": 2.7, "conductivity_by_axis_W_per_m_K": {"a": 3.4, "b": 3.4, "c": 1.4}, "isotopically_pure_conductivity_W_per_m_K": 2.8, "conductivity_in_100_nm_grains_W_per_m_K": 2.5, "conductivity_by_axis_within_one_100_nm_grain_W_per_m_K": {"a": 3.1, "b": 3.1, "c": 1.2}, "frequency_below_which_heat_is_carried_in_100_nm_grains_cm-1": {"50%": 86, "90%": 277}, "percent_of_heat_by_the_lowest_three_branches_in_100_nm_grains": 49, "lattice_thermal_diffusivity_mm2_per_s": 1.1, "isochoric_heat_capacity_MJ_per_m3_K": 2.56, "heat_carriers": {"median_free_path_nm": 5.6, "median_speed_km_per_s": 2.6, "median_lifetime_ps": 2.6, "percent_of_heat_capacity_that_carries_half_the_heat": 4.8}, "heat_carriers_along_the_best_direction": {"median_speed_km_per_s": 2.1, "median_lifetime_ps": 2.1, "percent_of_heat_capacity_that_carries_half_the_heat": 3.0}, "heat_carriers_along_the_worst_direction": {"median_speed_km_per_s": 1.7, "median_lifetime_ps": 4.7, "percent_of_heat_capacity_that_carries_half_the_heat": 0.6}, "frequency_below_which_heat_is_carried_cm-1": {"50%": 72, "90%": 260}, "percent_of_heat_by_frequency_cm-1": {"0 to 50": 31, "50 to 100": 27, "100 to 150": 10, "150 to 200": 13, "200 to 250": 6, "250 to 300": 8, "over 300": 5}, "percent_of_heat_by_branch": {"1": 17, "2": 20, "3": 17, "4": 2, "5": 2, "6": 10, "7 to 27": 32}, "modes_that_carry_the_most_heat": [{"branch": 3, "at": "q = (1/11, 0, 0)", "equivalent_wavevectors": 6, "frequency_cm-1": 37, "speed_km_per_s": 5.2, "lifetime_ps": 16, "percent_of_heat": 5.5}, {"branch": 3, "at": "q = (1/11, 0, 1/9)", "equivalent_wavevectors": 12, "frequency_cm-1": 46, "speed_km_per_s": 4.8, "lifetime_ps": 6.0, "percent_of_heat": 2.9}, {"branch": 2, "at": "q = (1/11, 0, 1/9)", "equivalent_wavevectors": 12, "frequency_cm-1": 24, "speed_km_per_s": 2.6, "lifetime_ps": 17, "percent_of_heat": 2.5}, {"branch": 3, "at": "q = (0, 0, 1/9)", "equivalent_wavevectors": 2, "frequency_cm-1": 29, "speed_km_per_s": 4.3, "lifetime_ps": 20, "percent_of_heat": 1.6}, {"branch": 1, "at": "q = (1/11, 0, 1/9)", "equivalent_wavevectors": 12, "frequency_cm-1": 23, "speed_km_per_s": 2.8, "lifetime_ps": 9.2, "percent_of_heat": 1.5}, {"branch": 2, "at": "q = (1/11, 1/11, 0)", "equivalent_wavevectors": 6, "frequency_cm-1": 32, "speed_km_per_s": 2.7, "lifetime_ps": 15, "percent_of_heat": 1.0}, {"branch": 3, "at": "q = (1/11, 0, 2/9)", "equivalent_wavevectors": 12, "frequency_cm-1": 62, "speed_km_per_s": 3.5, "lifetime_ps": 4.2, "percent_of_heat": 0.9}, {"branch": 2, "at": "q = (1/11, 0, 0)", "equivalent_wavevectors": 6, "frequency_cm-1": 21, "speed_km_per_s": 3.0, "lifetime_ps": 7.2, "percent_of_heat": 0.8}], "heat_capacity_weighted_anharmonic_linewidth_percent_of_frequency": 2.7, "cubic_forces_at_classical_thermal_displacements_percent_of_harmonic": 22, "four_phonon_percent_of_heat_carrying_phonons_scattering": 14, "tunnelling_percent_of_conductivity": 11}, "structure": {"cell": {"a": 5.203, "c": 5.758}, "sites": [["Ba", "1a", 0, 0, 0], ["Pd", "1d", "1/3", "2/3", 0.5], ["Rh", "1f", "2/3", "1/3", 0.5], ["O", "6l", 0.3794, 0.0074, 0.6867]], "relaxed_in": "r²SCAN", "starting_structure": "a calculated one from the Alexandria database"}, "ground_state": {"method": "r²SCAN", "program": "dft", "energy_above_hull_meV_per_atom": 95, "magnetic_order": "antiferromagnetic"}, "notes_on_the_results": {"notes": ["The conductivity would be 17% higher without four-phonon scattering, and unchanged in the relaxation-time approximation.", "Our own correction for the longest sound waves, which phono3py's mesh samples poorly, gives 6% of the conductivity.", "The grains' walls are taken to scatter every phonon. The conductivity in grains includes 0.30 W/(m K) of tunnelling, which was calculated again with the walls' scattering added to the modes' widths. The values by axis within one grain include tunnelling.", "Tunnelling isn't calculated again for the mean values without four-phonon scattering and with one isotope of each element, but is held at 0.30 W/(m K).", "By the fitted force constants, the lowest optical mode at Γ is 92 cm⁻¹, moving the atoms mostly perpendicular to c, with 69% of its kinetic energy on Ba, 11% on Pd, 10% on O and 10% on Rh; and the lowest mode of the waves that double the cell, at L, is 35 cm⁻¹, moving the atoms mostly perpendicular to c, with 44% of its kinetic energy on Ba, 24% on O, 17% on Pd and 16% on Rh. Under 40 cm⁻¹ the fit can be off by tens of cm⁻¹, and can hide a weak instability. A mode can be low because its atoms are heavy, so these shares needn't show which atom is held most loosely.", "A separate calculation of its harmonic spectrum, by frozen waves, found no imaginary mode at its own wavevectors.", "The remaining notes are on the crystal's structure and ground state.", "Without a U, the gap in r²SCAN of a compound with moments on an open d shell can be several times too narrow.", "The ground state leaves out spin–orbit coupling, which is strong on Rh, and can change or remove the moments, and with them the order and any gap."]}, "run_times": {"this_property": ["Drawing of randomly displaced supercells: 2 s on 4 vCPUs (AMD EPYC).", "r²SCAN single point, 82 runs (spin-polarised): from 34 s (54 atoms, 18 k-points) to 6.3 min (90 atoms, 30 k-points) on 16 vCPUs, summing to 3.0 h.", "phono3py and FourPhonon, phonon Boltzmann transport with three-phonon scattering and randomly sampled four-phonon processes, after a fit of force constants to given forces (9 atoms, 1,089 three-phonon q-points): 4.2 min on 16 vCPUs (AMD EPYC).", "Together these used 49 vCPU-hours."]}}